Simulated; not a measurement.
{"what": "The passage of one Mn atom through monolayer InSe with one Se vacancy in the upper face.", "series": ["Metals through monolayer InSe with one Se vacancy in the upper face (the metal changes)", "Mn through openings in monolayer InSe (the opening changes)", "Mn through sheets with one chalcogen vacancy in the upper face (the sheet changes)"], "method": "Plane-wave PAW DFT in our DFT code, with a smooth cutoff about 480 eV, Gaussian smearing of 0.01 eV, a dipole correction and a search for lower electronic states at each minimum and top. Structures, and every value that names no other method, are from r²SCAN+rVV10 on Γ alone, at its own lattice constant. The values of HSE06+rVV10, rev-vdW-DF2, RPBE are single points at those structures, and not their own minima or saddles. HSE06's rVV10 has our DFT code's own fitted damping. RPBE has no dispersion. Each value under energies includes the change that r²SCAN+rVV10 gave on a Γ-centred 3×3 k-mesh. The periodic cell is neutral, with one guest, and the sheet free-standing, with no substrate, metal film or field. Energies are static, with no zero-point or thermal terms, and with collinear spin and no spin–orbit coupling.", "search": "The learned potential PET-MAD-S 1.6 proposed the structures: it dropped the atom on up to ten spots of each face (or of one, where they're alike) and put it at 16 random places in the sheet, all within 2.9 Å of the defect's middle, and relaxed 4 ways through, of which 1 had its minima relaxed in DFT. The minima and tops given here were then relaxed in r²SCAN+rVV10, with every atom free and the cell fixed, the tops by a climbing elastic band. The atom was also dropped into the widest channel in r²SCAN+rVV10 itself. The path is the lowest over all those hops, which may be joined through copies by symmetry. Hops that looked far lower than the highest weren't climbed. No search was made for a path on which one of the sheet's atoms goes on in the guest's place, so a lower route may exist. Bands were split at their relaxed dips, which then count as stops.", "lab_check": "The barriers are unchecked, as we found no measured one for a metal's passage through a known opening. Against related measurements, mostly on supported sheets or bulk crystals, r²SCAN+rVV10 missed two of our marks. Taking a top under the free atom's energy plus 0.3 eV as passable, it gave 4 of 5 reported outcomes (3 of them inferred with DFT's help), but not the only one that was blocked, Au at bilayer silica. For K on graphene it gave a binding 46% (0.46 eV) stronger, and a height just over 7% lower, than those on graphite, against marks of 25% and 7%. It met our marks on 6 bond lengths in graphene's holes (1.2% off on average; 4 are EXAFS fits of N-doped carbon powders) and on adatoms' sites and magnetism (5 of 6 right, but not Co's site).", "known_errors": "The search can miss a lower path or minimum. A second one, with other random starts and twice the effort, moved 5 of 58 random cases' barriers by over 0.1 eV: one down by 0.4 eV (53%), and four up by 8 to 14%. Another learned potential led DFT to a barrier over 0.1 eV lower in 2 of 27 (by 4 to 5%), and to such a deeper minimum in 1 of 28 (by 7% of its binding). Cells about twice as large moved 10 barriers by 0.05 eV on average (1.5% of their mean, but 45% of the smallest), and their binding energies by up to 7%, though the cases that depend most on the k-mesh weren't among them. In 4 cases VASP, on the same structures, differed by up to 0.02 eV in the barrier (at most 8%) and up to 0.13 eV in the binding energy (29% of that one).", "definitions": "A minimum counts if the guest has pulled none of the sheet's atoms from its place and lies within 3.7 Å of the defect's axis, or else only where no other was found. A landing is the lowest such one that an atom dropped from that side relaxed into, which can lie within the sheet, or at which the proposed paths stopped at over 3.2 Å from the middle on that side, if the way from there has the same top. A barrier is the path's top over that landing, so it leaves out the energy to get away again afterwards. The binding energy is the free atom's and the empty sheet's, less that of the deepest minimum that counts, which needn't lie on the path. A height is over the sheet's middle plane, as that lies about the atom. The solid metal is Mn started in its antiferromagnetic γ form, which in r²SCAN+rVV10 slides to bcc. An atom is out of its place if it has lost over half of its bonds or, except at a landing, if the guest has taken its site. Such exchanges weren't searched for, and can lie much deeper. Where the atom slides on from such a landing, over humps of under 0.1 eV, to a minimum that still lies over 0.2 Å on its side, that is the landing instead.", "empty_sheet": {"cell": "In32Se31", "unstrained_lattice_constant_A": 4.007, "faces_are_alike": false, "widest_straight_channel_radius_to_the_nuclei_A": 2.16, "cell_moment_muB": {"r²SCAN+rVV10": 0.0, "HSE06+rVV10": 0.0, "rev-vdW-DF2": 0.0, "RPBE": 0.0}, "highest_filled_and_lowest_empty_level_from_the_upper_vacuum_eV": {"r²SCAN+rVV10": [-5.92, -4.2], "HSE06+rVV10": [-6.11, -4.07]}, "about": "This is the lowest form that was found from starts near the plain cut. One whose atoms have hopped to other sites could be lower.", "largest_move_as_the_opening_relaxed_A": 0.35}, "free_atom_moment_muB": {"r²SCAN+rVV10": 5.0, "HSE06+rVV10": 5.0, "rev-vdW-DF2": 5.0, "RPBE": 5.0}, "outcome": "From below the atom can stop at a height of -4.1 Å, but a way that never rises more than 0.1 eV above that leads on to a minimum that is 0.30 eV lower, in r²SCAN+rVV10 on the coarser k-mesh. So that minimum is taken as the landing. A trap lies on the path, out of which the atom has to climb about 1.0 eV in r²SCAN+rVV10, more than the barrier from above. On the way from below the atom meets a trap, out of which it has to climb about 0.7 eV in r²SCAN+rVV10, more than the barrier from that side. In r²SCAN+rVV10 the cell's moment is 3 μB at the upper landing and 5 at the top, so the barrier assumes that the spin changes freely on the way. In r²SCAN+rVV10 the opening holds the atom 2.0 eV more tightly than the perfect sheet does, so getting away costs more than passing.", "energies": {"barrier_from_above_eV": {"r²SCAN+rVV10": 0.64, "HSE06+rVV10": 0.48, "rev-vdW-DF2": 0.66, "RPBE": 0.8}, "barrier_from_below_eV": {"r²SCAN+rVV10": 0.45, "HSE06+rVV10": 0.32, "rev-vdW-DF2": 0.59, "RPBE": 0.74}, "binding_energy_eV": {"r²SCAN+rVV10": 2.74, "HSE06+rVV10": 2.03, "rev-vdW-DF2": 2.92, "RPBE": 2.44}, "top_over_the_free_atom_eV": {"r²SCAN+rVV10": -1.4, "HSE06+rVV10": -1.09, "rev-vdW-DF2": -1.32, "RPBE": -0.72}, "top_over_the_deepest_minimum_eV": {"r²SCAN+rVV10": 1.34, "HSE06+rVV10": 0.94, "rev-vdW-DF2": 1.6, "RPBE": 1.72}, "deepest_minimum_over_the_solid_metal_eV": {"r²SCAN+rVV10": 0.72}, "top_over_the_solid_metal_eV": {"r²SCAN+rVV10": 2.05}, "deepest_minimum_over_an_adatom_on_the_perfect_sheet_eV": {"r²SCAN+rVV10": -2.02, "HSE06+rVV10": -1.57, "rev-vdW-DF2": -2.1, "RPBE": -2.09}, "top_over_an_adatom_on_the_perfect_sheet_eV": {"r²SCAN+rVV10": -0.68, "HSE06+rVV10": -0.63, "rev-vdW-DF2": -0.5, "RPBE": -0.37}}, "agreement": {"barrier_from_above": "The 4 functionals span 0.32 eV (50% of r²SCAN+rVV10's value), and agree on the sign.", "binding_energy": "The 4 functionals span 0.89 eV (32% of r²SCAN+rVV10's value), and agree on the sign.", "top_over_the_free_atom": "The 4 functionals span 0.68 eV (49% of r²SCAN+rVV10's value), and agree on the sign."}, "landing_from_above": {"height_A": 2.88, "nearest_neighbours_A": {"Se": [2.44, 2.5], "In": [2.65, 2.69]}, "guest_hirshfeld_moment_muB": 3.99, "guest_bader_charge_e": 0.7, "sheet_bonds_opened": ["In–Se from 2.68 to 3.54 Å"], "largest_move_of_a_sheet_atom_A": 0.53, "cell_moment_muB": {"r²SCAN+rVV10": 3.0, "HSE06+rVV10": 3.0, "rev-vdW-DF2": 3.0, "RPBE": 3.0}, "highest_filled_and_lowest_empty_level_from_the_upper_vacuum_eV": {"r²SCAN+rVV10": [-5.21, -4.53], "HSE06+rVV10": [-5.35, -4.44]}}, "landing_from_below": {"height_A": -3.11, "nearest_neighbours_A": {"Se": [2.42, 2.42, 2.64], "In": [2.69]}, "guest_hirshfeld_moment_muB": 4.19, "guest_bader_charge_e": 0.93, "sheet_bonds_opened": ["In–Se from 2.65 to 3.54 Å"], "largest_move_of_a_sheet_atom_A": 0.83, "cell_moment_muB": {"r²SCAN+rVV10": 5.0, "HSE06+rVV10": 5.0, "rev-vdW-DF2": 5.0, "RPBE": 5.0}, "highest_filled_and_lowest_empty_level_from_the_upper_vacuum_eV": {"r²SCAN+rVV10": [-5.13, -4.46], "HSE06+rVV10": [-5.25, -4.35]}}, "deepest_minimum": {"height_A": 0.35, "nearest_neighbours_A": {"In": [2.59, 2.59, 2.59, 2.72, 2.72, 2.72]}, "guest_hirshfeld_moment_muB": 3.33, "guest_bader_charge_e": 0.29, "largest_move_of_a_sheet_atom_A": 0.39, "cell_moment_muB": {"r²SCAN+rVV10": 3.0, "HSE06+rVV10": 3.0, "rev-vdW-DF2": 3.0, "RPBE": 3.0}, "highest_filled_and_lowest_empty_level_from_the_upper_vacuum_eV": {"r²SCAN+rVV10": [-5.64, -4.1], "HSE06+rVV10": [-5.81, -3.92]}}, "top_of_the_path": {"height_A": -0.45, "nearest_neighbours_A": {"Se": [2.62], "In": [2.68, 2.76, 2.84, 2.91]}, "guest_hirshfeld_moment_muB": 4.28, "guest_bader_charge_e": 0.75, "largest_move_of_a_sheet_atom_A": 0.68, "cell_moment_muB": {"r²SCAN+rVV10": 5.0, "HSE06+rVV10": 5.0, "rev-vdW-DF2": 5.0, "RPBE": 5.0}, "highest_filled_and_lowest_empty_level_from_the_upper_vacuum_eV": {"r²SCAN+rVV10": [-5.12, -4.35], "HSE06+rVV10": [-5.28, -4.1]}, "energy_of_bending_the_sheet_alone_eV": 1.71}, "path": {"about": "From above to below, in r²SCAN+rVV10, without the finer mesh. Energies count from the landing from above, and the images' include the smearing's entropy.", "steps": [{"minimum_eV": 0.0, "height_A": 2.88, "nearest_neighbours_A": {"Se": [2.44, 2.5], "In": [2.65, 2.69]}}, {"hop": "climbed", "top_eV": 0.45, "images_height_A": [2.87, 2.48, 1.8, 1.37, 1.03, 0.69, 0.32, 0.19], "images_eV": [0.0, 0.19, 0.45, 0.38, 0.4, 0.25, -0.13, -0.29], "images_cell_moment_muB": [3.0, 3.0, 3.0, 3.0, 3.0, 5.0, 5.0, 5.0]}, {"minimum_eV": -0.29, "height_A": 0.19, "nearest_neighbours_A": {"Se": [2.44, 2.54], "In": [2.79, 2.85]}}, {"hop": "climbed", "top_eV": 0.69, "images_height_A": [0.19, 0.17, 0.05, -0.45, -0.97, -1.48, -2.4, -3.0, -3.11], "images_eV": [-0.29, -0.18, 0.18, 0.69, 0.53, 0.47, 0.57, 0.3, 0.15], "images_cell_moment_muB": [5.0, 5.0, 5.0, 5.0, 5.0, 5.0, 5.0, 5.0, 5.0]}, {"minimum_eV": 0.15, "height_A": -3.11, "nearest_neighbours_A": {"Se": [2.42, 2.42, 2.64], "In": [2.69]}}], "crosses_this_far_from_the_axis_A": 2.7, "higher_paths_tops_eV": [0.9]}, "structures": {"about": "Cartesian positions in Å, from r²SCAN+rVV10, of the guest and of 24 of the sheet's atoms about its way.", "cell": [[16.03, 0.0, 0.0], [-8.015, 13.882, 0.0], [0.0, 0.0, 19.0]], "empty": ["In -1.70 0.98 1.35", "In -1.94 1.12 -1.46", "Se 0.00 0.00 -2.88", "Se -1.94 3.34 2.62", "Se -2.00 3.47 -2.66", "In 0.00 -1.97 1.35", "In 0.00 -2.24 -1.46", "Se 1.92 -3.35 2.62", "Se 2.01 -3.47 -2.66", "In 1.70 0.98 1.35", "In 1.94 1.12 -1.46", "Se 3.86 0.01 2.62", "Se 4.01 0.00 -2.66", "In 0.00 4.62 1.38", "In 0.00 4.64 -1.40", "Se 1.94 3.34 2.62", "Se 2.00 3.47 -2.66", "In -5.96 1.16 1.42", "Se -3.86 0.01 2.62", "Se -4.01 0.00 -2.66", "In -4.00 -2.31 1.38", "In -4.02 -2.32 -1.40", "Se -1.92 -3.35 2.62", "Se -2.01 -3.47 -2.66"], "landing_from_above": ["Mn -1.90 -1.00 2.91", "In -1.31 1.08 1.38", "In -1.83 1.18 -1.38", "Se 0.07 -0.01 -2.82", "Se -1.93 3.38 2.64", "Se -1.98 3.48 -2.71", "In 0.02 -2.08 1.36", "In 0.07 -2.27 -1.44", "Se 1.93 -3.43 2.63", "Se 2.03 -3.50 -2.74", "In 1.77 1.21 1.28", "In 2.06 1.17 -1.54", "Se 3.80 0.04 2.58", "Se 4.09 -0.02 -2.77", "In -0.01 4.65 1.37", "In 0.01 4.64 -1.42", "Se 2.00 3.49 2.63", "Se 2.02 3.54 -2.74", "In -5.99 1.15 1.48", "Se -4.21 -0.20 2.96", "Se -3.93 0.02 -2.56", "In -4.24 -2.40 1.45", "In -4.01 -2.30 -1.33", "Se -2.14 -3.48 2.77", "Se -2.01 -3.43 -2.63"], "landing_from_below": ["Mn -2.15 -0.74 -3.16", "In -1.61 1.29 1.64", "In -1.99 1.09 -1.19", "Se 0.18 -0.12 -2.97", "Se -2.03 3.63 2.88", "Se -1.99 3.38 -2.60", "In 0.27 -1.95 1.43", "In 0.18 -2.32 -1.38", "Se 2.05 -3.47 2.70", "Se 2.08 -3.53 -2.75", "In 1.54 0.79 1.51", "In 1.93 1.16 -1.27", "Se 3.93 -0.01 2.65", "Se 3.94 0.00 -2.60", "In -0.03 4.64 1.50", "In -0.04 4.59 -1.29", "Se 1.93 3.28 2.62", "Se 1.97 3.46 -2.59", "In -5.88 1.18 1.31", "Se -3.85 0.10 2.63", "Se -4.53 -0.31 -3.23", "In -3.95 -2.17 1.33", "In -4.24 -2.30 -1.44", "Se -1.85 -3.25 2.50", "Se -2.03 -3.33 -2.64"], "deepest_minimum": ["Mn 0.00 0.00 0.05", "In -1.80 1.04 1.59", "In -1.86 1.07 -1.62", "Se 0.00 0.00 -3.27", "Se -1.99 3.44 2.69", "Se -2.01 3.49 -2.69", "In 0.00 -2.08 1.59", "In 0.00 -2.14 -1.62", "Se 1.98 -3.45 2.69", "Se 2.02 -3.48 -2.69", "In 1.80 1.04 1.59", "In 1.86 1.07 -1.62", "Se 3.98 0.01 2.69", "Se 4.03 -0.01 -2.69", "In 0.00 4.61 1.40", "In 0.00 4.61 -1.39", "Se 1.99 3.44 2.69", "Se 2.01 3.49 -2.69", "In -5.99 1.17 1.41", "Se -3.98 0.01 2.69", "Se -4.03 -0.01 -2.69", "In -3.99 -2.30 1.40", "In -3.99 -2.31 -1.39", "Se -1.98 -3.45 2.69", "Se -2.02 -3.48 -2.69"], "top_of_the_path": ["Mn -2.07 -0.87 -0.38", "In -1.10 0.96 1.68", "In -1.66 1.66 -1.15", "Se -0.05 -0.12 -2.47", "Se -1.95 3.44 2.70", "Se -1.96 3.64 -2.74", "In -0.36 -2.20 1.33", "In 0.03 -2.70 -1.50", "Se 1.77 -3.28 2.51", "Se 2.09 -3.56 -2.92", "In 1.77 1.28 1.51", "In 2.03 1.11 -1.30", "Se 3.86 0.06 2.65", "Se 4.02 0.03 -2.72", "In -0.02 4.70 1.46", "In 0.06 4.73 -1.35", "Se 2.03 3.61 2.73", "Se 1.96 3.43 -2.65", "In -5.96 1.16 1.49", "Se -3.73 0.00 2.37", "Se -3.77 -0.03 -2.19", "In -4.01 -2.46 1.49", "In -4.06 -2.63 -1.38", "Se -2.07 -3.64 2.80", "Se -2.11 -3.61 -2.87"]}, "run_times": ["relaxation with r²SCAN+rVV10 in our DFT code (4 atoms): 9 s on 8 vCPUs (AMD EPYC).", "starting structures, relaxed by the learned potential PET-MAD-S 1.6 (63 atoms): 28 s on 4 vCPUs (AMD EPYC).", "r²SCAN+rVV10 relaxations in our DFT code, with searches for lower electronic states, 28 runs (63 to 64 atoms): 47 to 1,213 s each on 16 vCPUs (AMD EPYC, AMD EPYC 9755, Intel Xeon).", "a search for resting places and paths, by the learned potential PET-MAD-S 1.6 (64 atoms): 334 s on 8 vCPUs (AMD EPYC).", "r²SCAN+rVV10 climbing elastic band in our DFT code, with a search for lower electronic states at its top, 5 runs (64 atoms): 890 to 3,129 s each on 16 vCPUs (AMD EPYC, Intel Xeon).", "single points in our DFT code, with searches for lower electronic states, by r²SCAN+rVV10, rev-vdW-DF2, RPBE, 6 runs (1 to 64 atoms): 38 to 1,050 s each on 16 vCPUs (AMD EPYC, Intel Xeon).", "HSE06+rVV10 single point in our DFT code, started from r²SCAN+rVV10's, with searches for lower electronic states, 2 runs (64 atoms): 732 to 1,256 s each on 16 vCPUs (Intel Xeon).", "HSE06+rVV10 single point in our DFT code, started from r²SCAN+rVV10's, with searches for lower electronic states, 2 runs (64 atoms): 32 to 36 s each on one H100.", "single points in our DFT code, with searches for lower electronic states, by r²SCAN+rVV10 (63 atoms): 59 s on 16 vCPUs (AMD EPYC).", "HSE06+rVV10 single point in our DFT code, started from r²SCAN+rVV10's, with searches for lower electronic states, 2 runs (1 to 63 atoms): 14 to 26 s each on one H200.", "r²SCAN+rVV10 relaxation of the solid metal in our DFT code (2 atoms): 13 s on 8 vCPUs (AMD EPYC)."]}